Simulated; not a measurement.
{"formula": "Ce3AgGeS7", "space_group": "P6_3", "property": "Bader charges", "method": {"name": "r²SCAN, with Bader's analysis of the density", "program": "our DFT code", "known_error": "In our tests on over 100 crystals, our DFT code's and VASP's mean charges of an element differed by 0.01 e in the median, and by about 0.3 e at most, in perchlorates, where our DFT code's match a calculation with all the electrons."}, "notes": ["Sites are numbered by element in the order of the structure's list, and are given only where an element's atoms differ by 0.05 e or more.", "A Bader charge is not an oxidation state: in a salt it's usually smaller, and in an alloy it also counts how the atoms share the space.", "Our own script averages the atoms' charges, and gives any maximum of the density on a bond between two like atoms of a non-metal or metalloid to those atoms.", "The remaining notes are on the crystal's structure and ground state.", "r²SCAN leaves the 4f electron of trivalent Ce at the Fermi level, which can make an insulator a metal. A partly filled 4f shell has several states in r²SCAN, and a calculation can end in one that is up to 0.1 eV per atom above the lowest.", "r²SCAN can choose the wrong magnetic order, or give one to a crystal that really has none."], "caution": "The crystal's structure or ground state is in some doubt; see the notes after the results.", "structure": {"cell": {"a": 10.391, "c": 5.852}, "sites": [["Ag", "2a", 0, 0, 0], ["Ce", "6c", 0.1265, 0.3595, 0.4456], ["Ge", "2b", "1/3", "2/3", 0.8602], ["S", "2b", "1/3", "2/3", 0.2341], ["S", "6c", 0.0935, 0.2665, 0.9643], ["S", "6c", 0.1089, 0.587, 0.7086]], "relaxed_in": "r²SCAN", "starting_structure": "a calculated one from the Materials Project"}, "values": {"mean_charges_e": {"Ag": 0.25, "Ce": 1.92, "Ge": 1.43, "S": -1.06}, "charges_of_unlike_sites_e": {"S1": -1.03, "S2": -1.13, "S3": -1.01}, "mean_basin_volumes_Å3": {"Ag": 17.7, "Ce": 20.1, "Ge": 12.0, "S": 26.2}}, "ground_state": {"method": "r²SCAN", "program": "our DFT code", "energy_above_hull_meV_per_atom": 0, "magnetic_order": "ferromagnetic", "kind_of_order_is_decided_in_this_method": false}, "notes_on_the_results": {"notes": ["The remaining notes are on the crystal's structure and ground state.", "The magnetic order is undecided, since the lowest states are too close to rank with confidence.", "Beside the open 4f shell of trivalent Ce, the gap in r²SCAN usually opens at the 4f levels, and one of this size was typically a third of HSE06's in our tests."]}, "run_times": {"this_property": ["Our DFT code, r²SCAN single point with Bader charges (24 atoms, 112 k-points, spin-polarised): 14 min on 16 vCPUs (AMD EPYC)."]}}